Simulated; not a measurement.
{"formula": "Ag3OsCl2F6", "space_group": "C2/m", "property": "effective masses", "method": {"name": "r²SCAN without spin–orbit coupling or phonons, as the bare bands' conductivity masses, averaged over each edge's carriers at 300 K", "program": "The DFT code and BoltzTraP2 26.3.1"}, "notes": ["A carrier's mass is the harmonic mean over directions.", "The distance to the next band is the least at one k-point, among the states within 0.1 eV of the edge.", "Spin–orbit coupling on its heavy atoms can change the masses markedly.", "The moments are held in their order, which a real crystal may have lost at 300 K. Another order, even of nearly the same energy, can halve or double a heavy mass.", "Values are capped at 50 mₑ. A heavier mass is only rough, and the interpolation's noise can make it far too light.", "The remaining notes are on the crystal's structure and ground state.", "With spin–orbit coupling a gap in r²SCAN is usually too narrow, so it needn't be nearer the real one than the gap without.", "The magnetic orders were compared without spin–orbit coupling, which is strong on Os, and can change which is lowest.", "r²SCAN can choose the wrong magnetic order, or give one to a crystal that really has none."], "caution": "Some of these results are doubtful; see the notes after them.", "structure": {"cell": {"a": 13.401, "b": 6.974, "c": 4.568, "beta": 92.09}, "sites": [["Ag", "2a", 0, 0, 0], ["Ag", "4f", 0.25, 0.25, 0.5], ["Os", "2d", 0, 0.5, 0.5], ["Cl", "4i", 0.1817, 0, 0.1661], ["F", "4i", 0.3865, 0, 0.7342], ["F", "8j", 0.063, 0.3045, 0.7277]], "relaxed_in": "r²SCAN", "starting_structure": "a calculated one from the Alexandria database"}, "values": {"electron_mass_mₑ": 49, "electron_masses_by_direction_mₑ": {"at 15° from [101]": 25, "along b": "over 50", "at 32° from c": "over 50"}, "electron_density_of_states_mass_mₑ": 23, "effective_density_of_conduction_states_at_300_K_per_cm3": 2.7e+21, "distance_to_the_next_conduction_band_of_its_spin_eV": 0.0, "hole_mass_mₑ": 2.4, "hole_masses_by_direction_mₑ": {"at 19° from [101]": 1.5, "along b": 2.0, "at 33° from [10−1]": 10}, "hole_density_of_states_mass_mₑ": 5.5, "effective_density_of_valence_states_at_300_K_per_cm3": 3.2e+20, "distance_to_the_next_valence_band_of_its_spin_eV": 0.0}, "ground_state": {"method": "r²SCAN", "program": "dft", "energy_above_hull_meV_per_atom": 4, "magnetic_order": "antiferromagnetic"}, "notes_on_the_results": {"notes": ["Electrons: 25.0 mₑ at 15° from [101], 53 along b and 410 at 32° from c, with a harmonic mean of 48.8. Their density-of-states mass, with all bands and valleys, is 22.7 mₑ. At the edge's own wavevector, the next band of its spin lies 0.05 eV higher. Among the states within 0.1 eV of the edge, that vertical distance falls to zero.", "The gap of these bands, 1.10 eV, is well under HSE06's, 2.04, so their edges may be other states than the real ones, or have other shapes.", "The magnetic cell is twice as large as the crystal's primitive cell. That folds the bands, so the next band can be the same one, brought from another wavevector.", "The remaining notes are on the crystal's structure and ground state.", "Without a U, the gap in r²SCAN of a compound with moments on an open d shell can be several times too narrow."], "on_the_method": {"known_error": "We have no test on magnets or on bands as narrow as its electrons', whose masses depend strongly on the functional, and whose real carriers often hop as small polarons."}}, "run_times": {"this_property": ["r²SCAN single point with band energies, 6 runs (24 atoms, 96 k-points, spin-polarised): from 29 s (bands at 1 k-point) to 4.5 min (bands at 320 k-points) on 16 vCPUs, summing to 11 min.", "BoltzTraP2, band interpolation and Boltzmann transport (24 atoms, 16 bands, 543 irreducible k-points): 12 s on 4 vCPUs (Intel Xeon).", "Together these used 2.9 vCPU-hours."]}}